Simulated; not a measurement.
{"formula": "Zr3TiBi2", "space_group": "Immm", "property": "orbital make-up of the electronic states", "method": {"name": "r²SCAN, with Löwdin's projections of the states", "program": "our DFT code", "known_error": "In our tests on 61 crystals, our DFT code and VASP agreed within 0.05 eV on a centre and 1 point on a share nine times in ten, but another choice of orbitals often changes a share by 10 to 60% of itself, and typically moves a centre by 0.1 eV, or by 0.3 for an early metal's d and 0.7 for a metal's p."}, "notes": ["Our DFT code projects the states on free atoms' orbitals, made orthogonal by Löwdin's method, and our own script averages over energy, so counts and shares are approximate.", "A shell's centre is the mean energy of the middle 80% of its filled states, over all its element's atoms, and its marks are the means around their 10% and 90% points. Its count includes its share of the bonds, so a formally empty shell has one too.", "Energies are from the Fermi level, and states are counted down to −17 eV. A shell may have gaps between its marks, so its centre is a mean and needn't be a level. Weight in a distant band can pull a mark far out, and the centre too.", "Densities of states are of both spins, and are converged to about 5%, except beside narrow peaks and in dips. Those at the Fermi level are averaged over about 0.1 eV, so beside a steep edge they take in its tail.", "The rest of the states lies in shells that aren't named, such as most elements' outer s, or in no orbital, as between the atoms. Most metals' empty p shells aren't projected on, so their neighbours' counts and shares take in part of that weight.", "These states are calculated without spin–orbit coupling, which would split Bi 6p."], "caution": "The crystal's structure or ground state is in some doubt; see the notes after the results.", "values": {"filled_shells": {"Zr 4d": {"electrons_per_atom": 3.2, "centre_eV": -1.81, "lower_mark_eV": -5.2, "upper_mark_eV": -0.4}, "Ti 3d": {"electrons_per_atom": 2.9, "centre_eV": -1.39, "lower_mark_eV": -3.6, "upper_mark_eV": -0.4}, "Bi 6s": {"electrons_per_atom": 1.6, "centre_eV": -11.99, "lower_mark_eV": -12.4, "upper_mark_eV": -10.8}, "Bi 6p": {"electrons_per_atom": 3.6, "centre_eV": -3.75, "lower_mark_eV": -5.2, "upper_mark_eV": -2.3}}, "states_at_the_fermi_level_per_eV_per_atom": 0.4, "mean_states_per_eV_per_atom_in_ranges_from_the_fermi_level": {"−1.5 to 0 eV": 0.9, "−0.3 to 0 eV": 0.47, "0 to 0.3 eV": 0.51, "0 to 1.5 eV": 0.83}, "shares_at_the_fermi_level_percent": {"Zr 4d": 74, "Ti 3d": 15, "Bi 6p": 5, "Bi 6s": 1, "the rest": 5}, "states_at_the_fermi_level_per_eV_per_atom_of_its_element": {"Zr 4d": 0.59, "Ti 3d": 0.36, "Bi 6s": 0.006, "Bi 6p": 0.066}}, "structure": {"cell": {"a": 4.018, "b": 4.333, "c": 15.803}, "sites": [["Zr", "2a", 0, 0, 0], ["Zr", "4j", 0.5, 0, 0.1728], ["Ti", "2c", 0.5, 0.5, 0], ["Bi", "4j", 0.5, 0, 0.3627]], "relaxed_in": "r²SCAN", "starting_structure": "a calculated one from the Alexandria database"}, "ground_state": {"method": "r²SCAN", "program": "our DFT code", "energy_above_hull_meV_per_atom": 0, "magnetic_order": "antiferromagnetic"}, "notes_on_the_results": {"notes": ["Within 1.5 eV of the Fermi level the density of states, per eV and atom and averaged over about 0.1 eV, is highest (1.51) at −1.05 eV. It stays above half of that from −1.33 to −0.33 eV. Within 1.5 eV of the Fermi level it is lowest (0.40) at the Fermi level.", "The remaining notes are on the crystal's structure and ground state.", "Only some starts reach its moments, and DFT often gives such a metal moments that the real one lacks, so this one's may not be real.", "In its magnetic order, a distortion strains the crystal by up to 0.2% and shifts atoms by up to 0.02 Å, which is averaged out in the structure that is given."]}, "run_times": {"this_property": ["Our DFT code, r²SCAN single point with density of states (12 atoms, 405 k-points, 2,304-point k-mesh for the density of states, spin-polarised): 4.9 min on 16 vCPUs (AMD EPYC)."]}}